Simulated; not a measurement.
{"formula": "Y2Ni2Si", "space_group": "C2/c", "property": "plasma frequency and Fermi velocity", "method": {"name": "r²SCAN", "program": "The DFT code and BoltzTraP2 26.3.1", "known_error": "In our tests on 28 metals, its plasma frequencies missed the measured ones by 13% in the median and were mostly too high, most of all in the magnets Fe and FeSn, at 1.7 and 2.6 times the measured."}, "notes": ["BoltzTraP2 interpolated the bands from 6948 irreducible k-points. The sums over the Fermi surface are at 300 K, without spin–orbit coupling. The plasma frequency is Drude's, unscreened. All electrons are taken to have one mean free path λ, which isn't calculated. Correlations that make electrons heavier are left out."], "caution": "The crystal's structure or ground state is in some doubt; see the notes after the results.", "values": {"plasma_frequency_eV": 2.28, "rms_fermi_velocity_1e5_m_per_s": 2.44, "resistivity_times_mean_free_path_1e-16_ohm_m2": 24.9, "lowest_plasma_frequency_eV": 2.04, "highest_plasma_frequency_eV": 2.59, "resistivity_times_mean_free_path_along_best_axis_1e-16_ohm_m2": 20.5, "resistivity_times_mean_free_path_along_worst_axis_1e-16_ohm_m2": 28.8}, "structure": {"cell": {"a": 9.042, "b": 5.345, "c": 7.532, "beta": 102.85}, "sites": [["Y", "8f", 0.1516, 0.1308, 0.152], ["Ni", "8f", 0.1275, 0.372, 0.4999], ["Si", "4e", 0, 0.6304, 0.25]], "relaxed_in": "r²SCAN", "starting_structure": "a calculated one from the Alexandria database"}, "ground_state": {"method": "r²SCAN", "program": "dft", "energy_above_hull_meV_per_atom": 20, "magnetic_order": "none"}, "notes_on_the_results": {"notes": ["The plasma frequency is 2.59 eV at 4° from c, 2.18 along b and 2.04 at 4° from the normal to the bc plane, with a root mean square of 2.28. On their own k-mesh, these sums have 0.59 states per eV and atom at the Fermi level.", "The resistivity times λ is 20.5 × 10⁻¹⁶ Ω m² at 3° from the normal to the ab plane, 27.0 along b and 28.8 at 3° from a, with a harmonic mean of 24.9.", "The remaining notes are on the crystal's structure and ground state.", "Another structure of this formula, one built by analogy with a form of Y₂Ni₂Sn, in space group Immm, lies 11 meV per atom below the crystal."]}, "run_times": {"this_property": ["r²SCAN single point with band energies, 15 runs (10 atoms, 240 k-points): from 8 s (bands at 115 k-points) to 33 s (bands at 1,158 k-points) on 16 vCPUs (AMD EPYC), summing to 5.5 min.", "BoltzTraP2, band interpolation and Boltzmann transport, 4 runs (10 atoms, 6 bands): from 2 s (115 irreducible k-points) to 31 s (2,444 irreducible k-points) on 4 vCPUs (AMD EPYC), summing to 41 s.", "BoltzTraP2, band interpolation and Boltzmann transport (10 atoms, 6 bands, 6,948 irreducible k-points): 2.1 min on 32 vCPUs (AMD EPYC).", "Together these used 2.6 vCPU-hours."]}}